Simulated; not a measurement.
{"formula": "Co2Si", "space_group": "Pnma", "property": "surface energy and work function", "of": {"face": "(0 1 3)", "termination": "Co2Si, with Co2Si at 0.27 Å beneath it as cut"}, "method": {"name": "r²SCAN on a slab", "program": "dft", "known_error": "In our r²SCAN tests on four faces of Fe and Ni, work functions were 0.25 to 1.0 eV too low, and Fe's mean surface energy matched measurement; other magnets' are untested."}, "notes": ["The slab was started in the crystal's magnetic order, and no other was tried at the face.", "The surface stress is rough: in our test on one face of a metal, it went from 0.8 to 1.9 N/m with the mesh and the thickness.", "The moments are sizes, for each element's outermost atoms, however deep those lie. Each is within a sphere whose radius is about 0.4 of its atom's shortest bond, so a change in that bond at the face changes the value by that alone.", "The cut breaks 31.4 Co–Si (2.27 to 2.56 Å) and 28.3 Co–Co (2.48 to 2.65 Å) bonds per nm², for the two new faces together.", "The slab is bare and stoichiometric. A learned potential (PET-OMat) chose its cut and starting positions, from which r²SCAN relaxed it. A reconstruction may have been missed, and no other thickness was tried.", "The remaining notes are on the crystal's structure and ground state.", "r²SCAN puts the magnetic metals Cr, Fe and Co too low in energy beside many of their compounds, so one that has been made can seem unstable, most of all where that element is among its competing phases.", "r²SCAN can give a metal moments that are too large, or that the real one lacks, and can choose the wrong order."], "caution": "The crystal's structure or ground state is in some doubt; see the notes after the results.", "values": {"surface_energy_J_per_m2": 2.08, "work_function_eV": 4.83, "tensile_surface_stress_averaged_over_directions_N_per_m": 2.0, "outer_atoms_move_out_from_slab_middle_A": {"Co": {"least": -0.17, "greatest": -0.05}, "Si": 0.02}, "moment_within_spheres_of_topmost_atoms_μB": {"Co": {"least": 1.44, "greatest": 1.98}}, "their_moment_within_spheres_in_the_crystal_μB": {"Co": {"least": 0.67, "greatest": 1.08}}}, "structure": {"cell": {"a": 4.853, "b": 3.705, "c": 6.966}, "sites": [["Co", "4c", 0.0353, 0.25, 0.2211], ["Co", "4c", 0.1727, 0.25, 0.5633], ["Si", "4c", 0.2009, 0.25, 0.8961]], "relaxed_in": "r²SCAN", "starting_structure": "a measured one from the Crystallography Open Database", "slab": {"atoms": 72, "thickness_A": 11.8, "surface_cell": {"a": 4.85, "b": 13.12, "gamma": 90.0}}}, "ground_state": {"method": "r²SCAN", "program": "dft", "energy_above_hull_meV_per_atom": 4, "magnetic_order": "ferromagnetic"}, "notes_on_the_results": {"notes": ["The remaining notes are on the crystal's structure and ground state.", "Learned potentials relaxed some other structures of this formula and put them higher, and DFT didn't calculate them, so one may still be lower."]}, "run_times": {"this_property": ["The learned potential PET-OMat, first guess at the structure, which DFT may not use (12 atoms): 10 s on 4 vCPUs (Intel Xeon).", "The learned potential PET-OMat, screening and relaxations of candidate slabs, 3 runs (at most 96 atoms): from 46 s (1 face) to 2.2 min (14 faces) on 16 vCPUs (AMD EPYC), summing to 3.9 min.", "r²SCAN relaxation in a fixed cell, 3 runs (spin-polarised, cell with vacuum): from 5.2 min (24 atoms, 80 k-points, 6 steps) to 98 min (72 atoms, 24 k-points, 10 steps) on 16 vCPUs (AMD EPYC), summing to 1.9 h.", "r²SCAN single point, 6 runs (spin-polarised): from 2.0 min (12 atoms, 1,680 k-points) to 28 min (72 atoms, 60 k-points, cell with vacuum) on 16 vCPUs, summing to 49 min.", "Together these used 45 vCPU-hours.", "These runs were for 3 cuts of its faces together."]}}